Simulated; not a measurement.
{"formula": "Ba3V(BO3)3", "space_group": "R-3", "property": "electric field gradients and quadrupole couplings", "method": {"name": "r²SCAN+U (U = 1 eV on V)", "program": "dft", "known_error": "In our tests on 74 crystals, none a known magnet or with a U, 83 quadrupole couplings lay typically 10% from the measured ones, but small ones can be far off, and in four salts with nearly degenerate d orbitals Fe's Mössbauer splittings were mostly 1.6 to 3 times too large."}, "notes": ["The gradients are for atoms at rest. Vzz is the tensor's principal value of largest size. A coupling is the size of eQVzz/h, for the isotope's tabulated quadrupole moment Q (Stone, IAEA, INDC(NDS)-0833, 2021). A site's number counts its element's sites in the structure's order.", "The gradients are those of the magnetic state, whose order, uneven filling of the orbitals or slight distortion can give a site a gradient or an asymmetry that the structure's symmetry forbids. Where it makes a site's atoms differ, the largest is given. An NQR line leaves out the hyperfine field of that order, which would split it.", "The remaining notes are on the crystal's structure and ground state.", "In our tests on oxides, the gap in r²SCAN with a U missed measured ones by 0.5 eV on average, and was about as often too wide as too narrow.", "r²SCAN+U can choose the wrong magnetic order, or give one to a crystal that really has none."], "caution": "Some of these results are doubtful; see the notes after them.", "values": {"sites": {"Ba": {"Vzz_1e21_V_per_m2": -11.0, "asymmetry": 0.41, "isotope": "137Ba", "quadrupole_coupling_size_MHz": 62.5, "highest_NQR_line_MHz": 32.1}, "V1": {"Vzz_1e21_V_per_m2": 7.01, "asymmetry": 0.0, "isotope": "51V", "quadrupole_coupling_size_MHz": 8.81, "highest_NQR_line_MHz": 1.89}, "V2": {"Vzz_1e21_V_per_m2": 8.64, "asymmetry": 0.0, "isotope": "51V", "quadrupole_coupling_size_MHz": 10.9, "highest_NQR_line_MHz": 2.33}, "B": {"Vzz_1e21_V_per_m2": 2.69, "asymmetry": 0.14, "Vzz_axis": "at 89° to its shortest bond (to O)", "isotope": "11B", "quadrupole_coupling_size_MHz": 2.64, "highest_NQR_line_MHz": 1.33}, "O1": {"Vzz_1e21_V_per_m2": -6.32, "asymmetry": 0.49, "isotope": "17O", "quadrupole_coupling_size_MHz": 3.91, "highest_NQR_line_MHz": 1.13}, "O2": {"Vzz_1e21_V_per_m2": -7.01, "asymmetry": 0.65, "isotope": "17O", "quadrupole_coupling_size_MHz": 4.34, "highest_NQR_line_MHz": 1.22}, "O3": {"Vzz_1e21_V_per_m2": -6.06, "asymmetry": 0.99, "isotope": "17O", "quadrupole_coupling_size_MHz": 3.75, "highest_NQR_line_MHz": 0.995}}}, "structure": {"cell": {"a": 12.641, "c": 9.233}, "sites": [["Ba", "18f", 0.0388, 0.4714, 0.3035], ["V", "3a", 0, 0, 0], ["V", "3b", 0, 0, 0.5], ["B", "18f", 0.0532, 0.1794, 0.233], ["O", "18f", 0.014, 0.258, 0.1897], ["O", "18f", 0.0286, 0.8872, 0.1379], ["O", "18f", 0.0461, 0.1503, 0.3791]], "relaxed_in": "r²SCAN+U (U = 1 eV on V)", "starting_structure": "a guess, made by putting other elements into another crystal's structure, and relaxing or resizing it with learned potentials"}, "ground_state": {"method": "r²SCAN+U", "program": "dft", "energy_above_hull_meV_per_atom": 0, "magnetic_order": "ferromagnetic", "kind_of_order_is_decided_in_this_method": false}, "notes_on_the_results": {"notes": ["Among the atoms of B, Vzz lies along 3 different directions.", "By Löwdin's projections, B's p orbital along the axis of Vzz holds 0.55 electrons, and the two across it 0.65 each on average. These counts move charge from anions to cations, so they compare only between sites with like neighbours, and to about 0.03 electron. In our tests an imbalance of under 0.2 electron followed the gradient poorly.", "Where the asymmetry is near 1, Vzz's sign and axis say little.", "The remaining notes are on the crystal's structure and ground state.", "The magnetic order is undecided, since the lowest states are too close to rank with confidence.", "The electrons with a U may settle in several states, and this is the lowest that a search found in this cell."]}, "run_times": {"this_property": ["r²SCAN+U single point with electric field gradients (32 atoms, 128 k-points, spin-polarised): 39 s on 16 vCPUs (AMD EPYC).", "r²SCAN+U single point (32 atoms, 128 k-points, spin-polarised): 56 s on 16 vCPUs (AMD EPYC).", "Together these used 25 vCPU-minutes."]}}